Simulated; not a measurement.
{"material": "amorphous Zn₈₀Zr₂₀ oxide", "family": "amorphous oxide semiconductors", "design": {"base": "Zn", "second": "Zr", "second_percent": 20, "third": null, "third_percent": 0, "fourth": null, "fourth_percent": 0}, "nominal_atomic_percent": {"O": 54.55, "Zn": 36.36, "Zr": 9.09}, "method": "One cell of this glass, which learned potentials quenched from the melt and DFT then relaxed. One cell's values scatter about the glass's. Springs kept the hot anions from pairing. So fast a quench leaves more disorder than a real glass has, and the composition may really crystallise or unmix. VASP then calculated the cells in r²SCAN+rVV10 at one k-point, without spin. A cell counts as relaxed if no force is over 0.15 eV/Å. A learned potential proposes how the ions follow a strain or a field, and directions in which it slides are pinned. That can leave one cell's modulus a fifth too high. The moduli are Voigt's averages, an upper bound. Neighbours are counted within 1.32 times the cation's usual distance to its three nearest anions, and their means are over the cations. The mean bond length averages each kind of bond's median. The formation energy is from the elements' crystals and molecules, whose runs had their own cutoff and k-meshes, with no correction. The electrons' responses are plain r²SCAN's. ε∞ is from our DFT code, by perturbation theory on a 3×3×3 mesh, with the cells as VASP had relaxed them. The ions' part of κ is VASP's, with Born charges from a finite field at one k-point. The spectrum is VASP's, of independent electrons on a 3×3×3 mesh, with the empty bands raised by HSE06's shift. Tauc's line is fitted where α is 30,000 to 200,000 per cm, and no gap is given where it ends well below the cells' lowest transitions. The index is at 633 nm, from our DFT code's ε∞, with that spectrum's dispersion.", "check_against_measurements": {"summary": "Against measurements on dense films and bulk glasses of oxides and oxynitrides, this method's mean error, and its root-mean-square error in a change, were: density 1% low and 5% (45 cases); Young's modulus 18% low and 21% (29 cases); index 1% high and 3% (34 cases); dielectric constant κ 3% low and 37% (76 cases); Tauc gap 13% low and 23% (31 cases, and 1 with no value). Over amorphous materials of all sorts, they were 1% high and 2% for 50 bond lengths, and 1% high and 13% for 53 coordination numbers. No formation energy or thermal conductivity was compared. Those cases had ε∞ from VASP's finite field at one k-point, so the index and κ with our DFT code's ε∞ haven't been compared with measurements.", "properties": {"density": {"bar": "met", "least_change_taken_as_resolved": "12%"}, "Young's modulus": {"bar": "missed, with an error in a change of 21% (23% among films), against a bar of 11% and 64% for predicting no change", "least_change_taken_as_resolved": "26%"}, "refractive index": {"bar": "missed, with an error in a change of 4.1% among films, against a bar of 3.5% and 19% for predicting no change", "least_change_taken_as_resolved": "7%"}, "dielectric constant κ": {"bar": "missed, with an error in a change of 37% (45% among films), against a bar of 15% and 90% for predicting no change", "least_change_taken_as_resolved": "57%"}, "mean bond length": {"bar": "missed, with an error in a change of 2.7% among films, against a bar of 2% and 22% for predicting no change", "least_change_taken_as_resolved": "4%"}, "mean coordination number": {"bar": "missed, with an error in a change of 13% (15% among films), against a bar of 10% and 69% for predicting no change", "least_change_taken_as_resolved": "17%"}}}, "atoms_in_the_cell": {"O": 54, "Zn": 36, "Zr": 9}, "density_g_per_cm3": 5.348, "youngs_modulus_gpa": 90.644, "mean_coordination": 4.422, "mean_bond_length_angstrom": 2.014, "formation_energy_ev_per_atom": -2.073, "static_dielectric_constant": 14.506, "refractive_index": 2.064, "bulk_modulus_gpa": 93.036, "shear_modulus_gpa": 33.883, "electronic_dielectric_constant": 4.092, "hse06_gap_between_levels_at_gamma_ev": 3.192, "failures": [], "structure_from_the_learned_potential": {"cubic_cell_side_angstrom": 10.805, "positions_angstrom": {"O": [[1.694, 7.585, 7.883], [7.918, 6.535, 5.01], [5.003, 2.271, 8.078], [4.854, 5.715, 3.728], [9.642, 8.127, 3.495], [9.867, 0.631, 7.436], [9.583, 1.027, 1.2], [4.447, 6.583, 0.487], [4.014, 8.861, 2.512], [8.387, 9.519, 0.943], [1.156, 1.236, 10.332], [0.053, 4.316, 8.62], [4.68, 4.65, 9.32], [3.62, 2.44, 5.821], [7.32, 9.703, 4.191], [2.26, 4.26, 3.547], [7.563, 9.135, 6.932], [0.533, 9.491, 1.628], [7.426, 3.423, 8.706], [3.42, 9.627, 10.156], [6.711, 7.351, 2.314], [8.988, 3.872, 5.536], [8.955, 6.957, 0.855], [2.399, 1.084, 2.051], [7.038, 0.381, 9.299], [0.613, 5.34, 5.966], [5.194, 7.992, 5.207], [1.819, 10.773, 7.441], [1.976, 7.258, 4.441], [7.638, 2.128, 3.287], [10.801, 2.667, 2.724], [0.713, 2.2, 5.68], [9.822, 0.309, 4.042], [6.059, 4.035, 5.592], [4.534, 9.952, 7.654], [6.426, 8.087, 9.685], [9.655, 4.031, 0.238], [4.671, 10.561, 4.58], [10.412, 5.452, 2.734], [10.342, 9.327, 9.348], [1.879, 4.122, 0.538], [7.681, 4.634, 2.533], [4.762, 2.577, 3.387], [4.715, 1.255, 10.678], [10.443, 9.044, 5.909], [9.428, 6.782, 7.868], [6.274, 6.406, 7.598], [7.295, 2.244, 0.572], [1.467, 10.403, 4.146], [0.689, 6.862, 10.648], [2.321, 3.029, 8.164], [6.797, 0.992, 6.117], [3.808, 5.41, 6.232], [5.267, 3.965, 0.909]], "Zn": [[10.383, 3.161, 4.512], [5.691, 5.609, 1.924], [5.939, 2.415, 1.978], [8.617, 8.47, 5.326], [3.737, 7.325, 3.741], [5.272, 10.394, 9.5], [5.848, 8.835, 3.265], [9.425, 5.578, 6.317], [8.743, 9.757, 2.806], [0.243, 5.276, 0.872], [2.199, 6.552, 6.338], [7.491, 3.792, 4.317], [8.003, 0.796, 4.59], [0.304, 0.312, 8.942], [10.632, 8.389, 7.667], [7.69, 7.637, 8.247], [8.062, 0.422, 0.088], [9.094, 3.962, 9.2], [6.657, 2.786, 7.059], [5.424, 6.425, 9.442], [1.992, 3.015, 2.134], [1.248, 3.09, 9.783], [8.111, 0.079, 7.784], [3.916, 4.027, 7.662], [2.763, 9.201, 8.315], [7.21, 7.994, 0.555], [3.232, 10.541, 3.309], [0.458, 6.193, 8.853], [3.597, 4.85, 0.194], [0.94, 3.637, 6.948], [2.908, 0.661, 0.106], [5.147, 1.552, 4.982], [0.622, 8.6, 4.136], [3.78, 8.324, 0.654], [3.248, 1.397, 7.457], [0.967, 5.592, 4.03]], "Zr": [[8.635, 6.444, 2.809], [5.79, 2.833, 9.919], [5.964, 6.135, 5.725], [3.911, 3.976, 4.56], [5.729, 9.755, 6.11], [0.382, 0.555, 2.389], [8.928, 2.941, 1.709], [0.408, 0.258, 5.903], [10.3, 8.432, 0.325]]}}, "structure_relaxed_by_dft": {"cubic_cell_side_angstrom": 10.784, "positions_angstrom": {"O": [[1.687, 7.574, 7.905], [7.968, 6.564, 4.964], [4.944, 2.065, 8.209], [4.853, 5.727, 3.678], [9.557, 8.322, 3.353], [9.862, 0.676, 7.518], [9.312, 0.747, 1.651], [4.413, 6.577, 0.405], [4.018, 8.871, 2.497], [8.382, 9.381, 0.646], [1.166, 1.259, 10.409], [10.764, 4.306, 8.622], [4.704, 4.591, 9.249], [3.729, 2.622, 5.966], [7.283, 9.77, 4.017], [2.186, 4.245, 3.588], [7.57, 9.16, 6.826], [0.6, 9.517, 1.584], [7.387, 3.372, 8.645], [3.514, 9.684, 10.151], [6.735, 7.291, 2.233], [9.03, 3.849, 5.456], [8.984, 6.859, 0.801], [2.357, 1.082, 2.113], [6.928, 0.325, 9.219], [0.626, 5.409, 6.047], [5.27, 7.999, 5.061], [1.873, 0.0, 7.518], [1.971, 7.283, 4.451], [7.344, 2.088, 3.214], [10.764, 2.65, 2.641], [0.888, 2.219, 5.739], [9.851, 0.671, 4.347], [6.074, 4.051, 5.564], [4.55, 9.568, 7.613], [6.365, 8.088, 9.588], [9.703, 3.901, 0.279], [4.527, 10.616, 4.683], [10.53, 5.694, 2.7], [10.441, 9.285, 9.324], [1.926, 4.118, 0.565], [7.87, 4.588, 2.567], [4.594, 2.605, 3.373], [4.794, 1.362, 0.288], [10.415, 9.06, 5.874], [9.401, 6.784, 7.848], [6.285, 6.393, 7.543], [7.417, 2.207, 0.427], [1.412, 10.369, 4.18], [0.742, 6.829, 10.617], [2.302, 3.117, 8.223], [6.747, 0.994, 6.098], [3.851, 5.51, 6.198], [5.385, 3.997, 0.894]], "Zn": [[10.356, 2.885, 4.532], [5.682, 5.626, 1.869], [5.695, 2.239, 1.885], [8.595, 8.559, 5.199], [3.711, 7.339, 3.727], [5.403, 9.949, 9.395], [5.862, 8.769, 3.166], [9.404, 5.55, 6.3], [8.564, 9.851, 2.524], [0.265, 5.242, 0.871], [2.233, 6.617, 6.345], [7.486, 3.726, 4.301], [7.94, 0.825, 4.533], [0.344, 0.317, 9.013], [10.605, 8.374, 7.62], [7.677, 7.659, 8.139], [7.987, 0.365, 0.023], [9.028, 3.897, 9.253], [6.499, 2.753, 7.056], [5.361, 6.403, 9.33], [1.971, 3.011, 2.149], [1.187, 3.111, 9.814], [8.068, 0.143, 7.712], [3.879, 4.058, 7.598], [2.745, 9.164, 8.35], [7.257, 7.801, 0.422], [3.206, 10.531, 3.32], [0.442, 6.173, 8.826], [3.64, 4.789, 0.16], [0.909, 3.681, 6.977], [2.974, 0.702, 0.184], [5.106, 1.617, 4.952], [0.577, 8.557, 4.112], [3.736, 8.308, 0.649], [3.175, 1.472, 7.517], [0.934, 5.57, 4.133]], "Zr": [[8.689, 6.458, 2.802], [5.802, 2.772, 9.903], [5.993, 6.14, 5.662], [3.876, 4.047, 4.531], [5.687, 9.741, 6.062], [0.387, 0.512, 2.541], [8.826, 2.861, 1.738], [0.413, 0.296, 5.995], [10.34, 8.4, 0.318]]}}, "run_times": ["r²SCAN response to a field in our DFT code, 4 runs (99 atoms): 27 to 33 s each on one H100."]}